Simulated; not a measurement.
{"formula": "AgAlSiO4", "space_group": "I-4", "property": "Seebeck coefficient against doping and temperature", "of": {"carriers": "electrons"}, "method": {"name": "Boltzmann equation at a constant relaxation time, on HSE06's bands with spin–orbit coupling, as our own script fitted them to its levels and r²SCAN's", "program": "The DFT code and BoltzTraP2 26.3.1", "known_error": "In our only tests with gaps over 1 eV in r²SCAN, on three oxides and TiCoSb, whose gaps reach 2.2 eV, it fell short of all 14 measured coefficients, typically by a third."}, "notes": ["BoltzTraP2 interpolated the bands from 156 k-points that symmetry leaves distinct, and misses further points near the edges by about 1 meV.", "Each mass is that of one parabolic band with as many electrons and the same conductivity or Seebeck coefficient.", "The values without an axis are for grains of all orientations side by side.", "While one sign of carrier conducts, the coefficient depends on how the relaxation time changes with energy, and not on its length. The second set of values has scattering in proportion to the density of states, which in doped crystals missed measurements by more, nearly always falling short, and sometimes had the wrong sign.", "The highest power factor is sought among the dopings of 10¹⁷ to 10²¹ per cm³ that give the coefficient the carriers' own sign, and leave the Fermi level within 0.5 eV of the gap.", "Doping only moves the Fermi level in the static crystal's bands, which is crude at 10²¹ per cm³. Phonon drag and polarons are left out, and whether the crystal can be so doped or so heated isn't calculated.", "The remaining notes are on the crystal's structure and ground state.", "r²SCAN puts Cu's and Ag's filled d levels too high, so such a compound's gap is typically 0.8 to 1.5 eV too narrow, and can close."], "caution": "Some of these results are doubtful; see the notes after them.", "values": {"net_doping_per_cm3": [1e+18, 1e+19, 1e+20, 1e+21], "seebeck_coefficient_microvolt_per_K": {"300 K": [-395, -205, -64, null], "600 K": [-485, -290, -118, null], "900 K": [-539, -342, -159, null]}, "seebeck_coefficient_with_scattering_by_density_of_states_microvolt_per_K": {"300 K": [-346, -163, -42, null], "600 K": [-437, -244, -83, null], "900 K": [-490, -294, -118, null]}, "seebeck_coefficient_by_axis_microvolt_per_K": {"a": {"300 K": [-395, -205, -64, null], "600 K": [-485, -290, -118, null], "900 K": [-539, -342, -159, null]}, "c": {"300 K": [-395, -205, -64, null], "600 K": [-485, -290, -118, null], "900 K": [-539, -342, -159, null]}}, "conductivity_over_relaxation_time_1e18_per_ohm_m_s": {"300 K": [0.06, 0.59, 5.7, null], "600 K": [0.058, 0.58, 5.7, null], "900 K": [0.057, 0.57, 5.6, null]}, "conductivity_over_relaxation_time_by_axis_1e18_per_ohm_m_s": {"a": {"300 K": [0.06, 0.6, 5.8, null], "600 K": [0.059, 0.59, 5.7, null], "900 K": [0.058, 0.58, 5.6, null]}, "c": {"300 K": [0.058, 0.58, 5.6, null], "600 K": [0.057, 0.57, 5.5, null], "900 K": [0.056, 0.55, 5.4, null]}}, "fermi_level_above_the_conduction_band_bottom_eV": {"300 K": [-0.05, 0.02, 0.16, null], "600 K": [-0.16, -0.04, 0.15, null], "900 K": [-0.29, -0.11, 0.12, null]}, "conductivity_mass_in_electron_masses": {"300 K": [0.47, 0.47, 0.49, null], "600 K": [0.48, 0.48, 0.5, null], "900 K": [0.49, 0.5, 0.51, null]}, "seebeck_mass_in_electron_masses": {"300 K": [0.47, 0.47, 0.47, null], "600 K": [0.47, 0.47, 0.48, null], "900 K": [0.47, 0.47, 0.48, null]}, "highest_power_factor_over_relaxation_time_1e10_W_per_m_K2_s": {"300 K": 2.8, "600 K": 7.9, "900 K": 14}, "doping_at_that_power_factor_per_cm3": {"300 K": 3e+19, "600 K": 8e+19, "900 K": 1e+20}, "seebeck_coefficient_at_that_power_factor_microvolt_per_K": {"300 K": -129, "600 K": -132, "900 K": -133}, "gap_of_these_bands_eV": 3.99}, "structure": {"cell": {"a": 4.991, "c": 7.614}, "sites": [["Ag", "2a", 0, 0, 0], ["Al", "2b", 0, 0, 0.5], ["Si", "2c", 0, 0.5, 0.25], ["O", "8g", 0.1246, 0.2633, 0.3716]], "relaxed_in": "r²SCAN", "starting_structure": "a calculated one from the Alexandria database"}, "ground_state": {"method": "r²SCAN", "program": "dft", "energy_above_hull_meV_per_atom": 30, "magnetic_order": "none"}, "notes_on_the_results": {"notes": ["The bands are r²SCAN's, corrected by a fit to HSE06's own levels at 62 k-points. Near the edges the fit misses a point that is left out of it by about 1 meV, on average.", "The bands have a gap of 3.99 eV, against a gap of 2.69 eV in r²SCAN with spin–orbit coupling.", "Within 0.3 eV of their bottom, the conduction bands have minima at Γ (one valley).", "A null Seebeck coefficient at one doping is where the Fermi level would lie over 0.5 eV beyond the gap, which wasn't calculated."]}, "run_times": {"this_property": ["r²SCAN+SOC single point with band energies, 3 runs (7 atoms, 5×5×5 k-mesh): from 7 s (bands at 61 k-points) to 9 s (bands at 51 k-points) on 16 vCPUs, summing to 24 s.", "r²SCAN+SOC single point with band energies, 2 runs (7 atoms, 5×5×5 k-mesh): 12 s (bands at 21 k-points) and 12 s (bands at 14 k-points) on 4 vCPUs (AMD EPYC).", "Gaussian-process model of a hybrid's correction to the bands, 3 runs: 1 to 2 s each on 4 vCPUs (Intel Xeon), summing to 5 s.", "HSE06+SOC single point with band energies, 2 runs (7 atoms, 4×4×4 k-mesh, light settings): 48 s (bands at 28 k-points) and 2.1 min (bands at 20 k-points) on 16 vCPUs.", "BoltzTraP2, band interpolation and Boltzmann transport (7 atoms, 10 bands, 156 irreducible k-points): 10 s on 4 vCPUs (Intel Xeon).", "BoltzTraP2, band interpolation and search for valleys (7 atoms, 10 bands, 156 irreducible k-points): 3 s on 4 vCPUs (Intel Xeon).", "Together these used 55 vCPU-minutes."]}}